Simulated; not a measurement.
{"formula": "Pd3Cu6Au", "space_group": "P2_1/m", "property": "Bader charges", "method": {"name": "r²SCAN, with Bader's analysis of the density", "program": "our DFT code", "known_error": "In our tests on over 100 crystals, our DFT code's and VASP's mean charges of an element differed by 0.01 e in the median, and by about 0.3 e at most, in perchlorates, where our DFT code's match a calculation with all the electrons."}, "notes": ["Sites are numbered by element in the order of the structure's list, and are given only where an element's atoms differ by 0.05 e or more.", "A Bader charge is not an oxidation state: in a salt it's usually smaller, and in an alloy it also counts how the atoms share the space.", "Our own script averages the atoms' charges, and gives any maximum of the density on a bond between two like atoms of a non-metal or metalloid to those atoms.", "Electrons between the atoms, as in an electride, count as an atom's unless the density has a maximum there.", "The values leave out spin–orbit coupling."], "values": {"mean_charges_e": {"Pd": -0.3, "Cu": 0.22, "Au": -0.44}, "charges_of_unlike_sites_e": {"Pd1": -0.28, "Pd2": -0.33, "Pd3": -0.28, "Cu1": 0.22, "Cu2": 0.26, "Cu3": 0.19, "Cu4": 0.17, "Cu5": 0.27, "Cu6": 0.22}, "mean_basin_volumes_Å3": {"Pd": 15.6, "Cu": 11.2, "Au": 17.9}}, "structure": {"cell": {"a": 7.943, "b": 3.905, "c": 8.532, "beta": 95.32}, "sites": [["Pd", "2e", 0.0524, 0.25, 0.399], ["Pd", "2e", 0.2511, 0.25, 0.9906], ["Pd", "2e", 0.8478, 0.25, 0.8043], ["Cu", "2e", 0.1452, 0.25, 0.7006], ["Cu", "2e", 0.3516, 0.25, 0.2907], ["Cu", "2e", 0.5497, 0.25, 0.9079], ["Cu", "2e", 0.6539, 0.25, 0.1988], ["Cu", "2e", 0.7544, 0.25, 0.4987], ["Cu", "2e", 0.9494, 0.25, 0.1023], ["Au", "2e", 0.4459, 0.25, 0.6082]], "relaxed_in": "r²SCAN", "starting_structure": "a calculated one from the Alexandria database"}, "ground_state": {"method": "r²SCAN", "program": "our DFT code", "energy_above_hull_meV_per_atom": 23, "magnetic_order": "none"}, "run_times": {"this_property": ["Our DFT code, r²SCAN single point with Bader charges (20 atoms, 336 k-points): 53 s on 16 vCPUs (Intel Xeon)."]}}